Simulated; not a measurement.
{"formula": "Mg2Rh5SiP2", "space_group": "P4/mbm", "property": "plasma frequency and Fermi velocity", "method": {"name": "r²SCAN", "program": "The DFT code and BoltzTraP2 26.3.1", "known_error": "In our tests on 28 metals, its plasma frequencies missed the measured ones by 13% in the median and were mostly too high, most of all in the magnets Fe and FeSn, at 1.7 and 2.6 times the measured."}, "notes": ["BoltzTraP2 interpolated the bands from 504 irreducible k-points. The sums over the Fermi surface are at 300 K, without spin–orbit coupling. The plasma frequency is Drude's, unscreened. All electrons are taken to have one mean free path λ, which isn't calculated. Correlations that make electrons heavier are left out."], "values": {"plasma_frequency_eV": 4.5, "rms_fermi_velocity_1e5_m_per_s": 6.03, "resistivity_times_mean_free_path_1e-16_ohm_m2": 16.5, "lowest_plasma_frequency_eV": 2.93, "highest_plasma_frequency_eV": 6.59, "resistivity_times_mean_free_path_along_best_axis_1e-16_ohm_m2": 7.9, "resistivity_times_mean_free_path_along_worst_axis_1e-16_ohm_m2": 36.2}, "structure": {"cell": {"a": 9.186, "c": 3.348}, "sites": [["Mg", "4g", 0.1712, 0.6712, 0], ["Rh", "2c", 0, 0.5, 0.5], ["Rh", "8j", 0.0734, 0.2045, 0.5], ["Si", "2a", 0, 0, 0], ["P", "4g", 0.3705, 0.8705, 0]], "relaxed_in": "r²SCAN", "starting_structure": "a calculated one from the Alexandria database"}, "ground_state": {"method": "r²SCAN", "program": "dft", "energy_above_hull_meV_per_atom": 94, "magnetic_order": "none"}, "notes_on_the_results": {"notes": ["The plasma frequency is 2.93 eV in the ab plane and 6.59 along c, with a root mean square of 4.50. On their own k-mesh, these sums have 0.30 states per eV and atom at the Fermi level.", "The resistivity times λ is 36.2 × 10⁻¹⁶ Ω m² in the ab plane and 7.90 along c, with a harmonic mean of 16.5."]}, "run_times": {"this_property": ["r²SCAN single point with band energies, 7 runs (20 atoms, 144 k-points): from 18 s (bands at 40 k-points) to 50 s (bands at 504 k-points) on 16 vCPUs, summing to 3.6 min.", "BoltzTraP2, band interpolation and Boltzmann transport, 4 runs (20 atoms, 10 bands): from 4 s (40 irreducible k-points) to 8 s (504 irreducible k-points) on 4 vCPUs (AMD EPYC), summing to 23 s.", "Together these used 59 vCPU-minutes."]}}